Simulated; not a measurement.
{"material": "amorphous Tm₀.₈Ta₀.₂O₁.₇ on monolayer MoS₂", "family": "amorphous insulators on monolayer channels", "design": {"channel": "MoS2", "host": "Tm", "guest": "Ta", "share": 0.2, "nitrogen": 0}, "what": "one periodic stack of partly crystallised Tm₀.₈Ta₀.₂O₁.₇ and monolayer MoS₂, with two interfaces", "formula": "Mo12Ta8Tm32H8O72S24", "method": "A stack is periodic, with one perfect trigonal prismatic sheet of 12 formula units between the two faces of a film of the insulator. The film was melted and quenched alone by the learned potential PET-MAD, with every mass set to 25 u, and four hydrogens on each face, which extra anions balance (two H₂O in an oxide). Restraints kept it within 21 Å, the anions apart, and each hydrogen on an anion near its face. That potential, with D3's dispersion, laid the sheet on the film and set the stack's height. Then r²SCAN+rVV10 relaxed its atoms for up to about eight steps at Γ, and r²SCAN at one other k-point lined up the sheet and the film's middle by the potentials at their atoms. The insulator's edges are medians over 6 cells of the glass alone, which PET-MAD quenched and r²SCAN relaxed. They are from PBE0 with 1/ε∞ of exact exchange, in one snapshot of PET-MAD's zero-point and 300 K vibrations. The sheet is cut from the 2H crystal, as r²SCAN+rVV10 relaxes that. Its edges are the free sheet's in HSE06, each moved as spin–orbit coupling moves r²SCAN's. The code is our DFT code, but for the crystal, the spin–orbit shifts and the glass's ε∞, which are VASP's.", "check_against_measurements": {"summary": "This method failed its check, against 20 barriers for holes by photoemission on MoS₂ and WS₂ of one or more layers. A change of insulator was 1.31 eV off (root mean square), where 0.5 was allowed and predicting no change gives 1.28. The values were 1.0 eV off, and the worst, one each of TiO₂ and ZnO, 2.5 eV. Three changes of channel on silica were 0.95 eV off, against 0.57. Six conduction edges by internal photoemission were from 0.4 eV too low to 1.4 eV too high. These figures are from before hydrogen was tethered to the anions in the melt. The channel's gap, which the barrier for electrons subtracts, is unchecked, as are the density, the permittivity and the bonds.", "properties": {}}, "known_limit": "Where our DFT code holds a lanthanide's 4f shell in the core, it uses pslibrary's PAW files with an added f projector. That projector was set by agreement with VASP, so a repeat in VASP isn't wholly independent.", "caveats": ["The barriers rest on the dipoles of the film's faces, which the potential and the assumed amount of hydrogen set, and the standard errors leave that out. The potential feels no long-range field, and nothing keeps a film unpolarised. So a stack's barriers are for the film's middle, between faces whose own can differ by 2 eV. An insulator that is grown on a sheet may meet it quite differently, and its screening of the sheet's gap isn't included.", "A stack has a gap if r²SCAN gives it over 0.3 eV at its one k-point. The others are averaged in, and the mean is unsound if they are the majority.", "The learned potential treated Tm as Lu. DFT has Tm with its 4f shell in the core, so the edges leave out any 4f levels.", "By our own rule, a cell is partly crystallised if its cations' strongest Bragg peak is over half a perfect crystal's. Glassy ones have 0.15 to 0.4 of it, and some lie between.", "The hybrid's gaps of these glasses can miss those of real films by about 2 eV either way. Silica's is 9.9 eV against a measured 8.9 (Afanas'ev and Stesmans, 2000).", "The quick quench leaves defects in some films, such as molecules of water, or silicon with under four anions."], "this_stack": {"electron_barrier_ev": 2.699, "hole_barrier_ev": 1.057, "r2scan_gap_at_one_k_point_ev": 1.529}, "mean_of_all_stacks": {"electron_barrier_ev": 3.018, "hole_barrier_ev": 0.741, "percent_with_a_gap": 100.0}, "partly_crystallised": true, "strongest_bragg_peak_of_the_cations": 0.657, "closest_pair_across_without_hydrogen": {"atoms": "S–O", "angstrom": 2.96}, "hydrogens_on_no_anion": 0, "oxygens_with_two_or_more_hydrogens": 0, "quench_ps": 14.7, "structure_from_learned_potential": {"lattice_angstrom": [[11.0, 0.0, 0.0], [-5.5, 9.526, 0.0], [0.0, 0.0, 22.751]], "sites_fractional": [["Mo", 0.1724, 0.6557, 0.0675], ["S", 0.8405, 0.3232, 0.0004], ["S", 0.841, 0.3232, 0.1365], ["Mo", 0.3396, 0.9901, 0.066], ["S", 0.0059, 0.6544, 0.9999], ["S", 0.0069, 0.658, 0.1363], ["Mo", 0.173, 0.1567, 0.0665], ["S", 0.839, 0.8236, 0.999], ["S", 0.8397, 0.8235, 0.1358], ["Mo", 0.3402, 0.4911, 0.0669], ["S", 0.006, 0.1576, 0.9992], ["S", 0.0081, 0.1565, 0.1353], ["Mo", 0.506, 0.8215, 0.0666], ["S", 0.1726, 0.4906, 0.999], ["S", 0.1743, 0.4908, 0.136], ["Mo", 0.5065, 0.3237, 0.0676], ["S", 0.1717, 0.9887, 0.998], ["S", 0.1726, 0.9908, 0.1342], ["Mo", 0.6729, 0.6573, 0.0675], ["S", 0.3397, 0.3239, 0.9987], ["S", 0.3387, 0.3238, 0.1356], ["Mo", 0.8397, 0.9894, 0.0675], ["S", 0.5072, 0.6563, 0.998], ["S", 0.5063, 0.6571, 0.1353], ["Mo", 0.6729, 0.1566, 0.0679], ["S", 0.3388, 0.8216, 0.998], ["S", 0.3406, 0.8236, 0.1338], ["Mo", 0.8405, 0.4899, 0.0686], ["S", 0.5082, 0.1585, 0.9986], ["S", 0.5047, 0.1562, 0.1354], ["Mo", 0.0052, 0.8224, 0.0669], ["S", 0.6756, 0.4912, 0.0004], ["S", 0.6724, 0.4904, 0.1366], ["Mo", 0.0077, 0.3238, 0.0679], ["S", 0.6724, 0.9898, 0.0], ["S", 0.6713, 0.9881, 0.1351], ["Ta", 0.9359, 0.9635, 0.5771], ["Tm", 0.8751, 0.3066, 0.3163], ["O", 0.0101, 0.0357, 0.3914], ["Tm", 0.6332, 0.3103, 0.831], ["O", 0.1339, 0.391, 0.7605], ["O", 0.2886, 0.7729, 0.3717], ["O", 0.8419, 0.4084, 0.871], ["O", 0.3065, 0.9516, 0.7314], ["O", 0.7138, 0.2, 0.5373], ["O", 0.0894, 0.507, 0.5839], ["O", 0.7409, 0.5331, 0.8039], ["Tm", 0.4083, 0.8603, 0.6888], ["O", 0.8791, 0.1417, 0.7708], ["Tm", 0.9298, 0.2794, 0.5727], ["Tm", 0.3152, 0.5887, 0.5631], ["O", 0.8038, 0.0995, 0.3657], ["O", 0.7552, 0.3274, 0.3908], ["O", 0.2827, 0.4428, 0.6323], ["O", 0.7921, 0.4998, 0.5345], ["Tm", 0.6354, 0.3205, 0.5834], ["Tm", 0.7528, 0.2104, 0.7104], ["Tm", 0.3066, 0.2868, 0.586], ["O", 0.9645, 0.2659, 0.6642], ["O", 0.1183, 0.8774, 0.3583], ["O", 0.1162, 0.1215, 0.8659], ["O", 0.1963, 0.4133, 0.8702], ["Ta", 0.6879, 0.7784, 0.4882], ["O", 0.4273, 0.5245, 0.7905], ["O", 0.8085, 0.8711, 0.2997], ["O", 0.1079, 0.5995, 0.8404], ["O", 0.1307, 0.0961, 0.2806], ["O", 0.9017, 0.9518, 0.4913], ["Tm", 0.4084, 0.1669, 0.7084], ["O", 0.7036, 0.3081, 0.2676], ["Tm", 0.411, 0.1803, 0.4426], ["Tm", 0.0664, 0.1896, 0.7215], ["O", 0.984, 0.7324, 0.7703], ["Tm", 0.7858, 0.521, 0.7099], ["Tm", 0.6765, 0.6884, 0.3452], ["O", 0.2456, 0.0772, 0.628], ["O", 0.6397, 0.9392, 0.7214], ["O", 0.4964, 0.3649, 0.64], ["O", 0.523, 0.6242, 0.5172], ["O", 0.4971, 0.4854, 0.32], ["Tm", 0.6337, 0.6477, 0.8162], ["Tm", 0.9855, 0.3339, 0.8349], ["O", 0.8007, 0.3709, 0.642], ["O", 0.927, 0.9072, 0.6565], ["O", 0.7886, 0.5723, 0.3399], ["O", 0.9792, 0.6449, 0.6608], ["O", 0.8196, 0.1021, 0.8762], ["Tm", 0.7412, 0.1594, 0.4446], ["Tm", 0.2633, 0.3348, 0.324], ["Tm", 0.5897, 0.9922, 0.5734], ["O", 0.2782, 0.2746, 0.4091], ["Ta", 0.6912, 0.9793, 0.8074], ["O", 0.9457, 0.7352, 0.8853], ["Tm", 0.4251, 0.4802, 0.6996], ["O", 0.5634, 0.7299, 0.4117], ["O", 0.564, 0.4047, 0.4294], ["O", 0.7863, 0.7115, 0.4366], ["O", 0.9039, 0.4291, 0.7551], ["Tm", 0.0222, 0.8613, 0.4418], ["O", 0.0853, 0.0145, 0.7498], ["O", 0.6326, 0.1152, 0.8028], ["Ta", 0.2677, 0.9796, 0.5604], ["O", 0.7903, 0.8664, 0.811], ["Tm", 0.7976, 0.5109, 0.442], ["O", 0.2854, 0.6438, 0.4735], ["O", 0.6459, 0.9298, 0.4885], ["O", 0.283, 0.6565, 0.7216], ["O", 0.2839, 0.9263, 0.249], ["Ta", 0.229, 0.0086, 0.3056], ["O", 0.4959, 0.7815, 0.6169], ["O", 0.5289, 0.8045, 0.8298], ["Tm", 0.0929, 0.1898, 0.4656], ["O", 0.7519, 0.7773, 0.5691], ["O", 0.4223, 0.1882, 0.5399], ["O", 0.0152, 0.518, 0.3449], ["Tm", 0.4456, 0.8555, 0.4391], ["O", 0.3887, 0.1659, 0.3367], ["Tm", 0.0991, 0.8643, 0.6945], ["O", 0.4038, 0.1766, 0.8283], ["Tm", 0.0745, 0.4912, 0.6894], ["O", 0.3928, 0.9274, 0.5235], ["O", 0.527, 0.4411, 0.8751], ["O", 0.2749, 0.3874, 0.5122], ["O", 0.0732, 0.1585, 0.566], ["Ta", 0.1611, 0.6034, 0.4005], ["Ta", 0.9278, 0.0598, 0.3222], ["Tm", 0.9956, 0.9148, 0.8271], ["O", 0.9576, 0.2678, 0.4773], ["O", 0.5177, 0.0695, 0.4225], ["Tm", 0.6947, 0.8183, 0.662], ["O", 0.8002, 0.0254, 0.5978], ["O", 0.5434, 0.0912, 0.6462], ["O", 0.3018, 0.2767, 0.7355], ["Tm", 0.5971, 0.3585, 0.3337], ["O", 0.0487, 0.8596, 0.5548], ["O", 0.2515, 0.497, 0.3769], ["O", 0.6183, 0.3063, 0.7369], ["Tm", 0.405, 0.4975, 0.4392], ["Tm", 0.2947, 0.6067, 0.8135], ["Ta", 0.9385, 0.5996, 0.8359], ["O", 0.2378, 0.8322, 0.6156], ["O", 0.0507, 0.2695, 0.3171], ["O", 0.2081, 0.028, 0.4812], ["Tm", 0.9972, 0.6342, 0.5697], ["O", 0.0318, 0.6552, 0.4537], ["Tm", 0.3068, 0.3177, 0.8347], ["O", 0.651, 0.6374, 0.7122], ["O", 0.8513, 0.1288, 0.2521], ["H", 0.3028, 0.883, 0.2157], ["H", 0.8791, 0.5842, 0.3281], ["H", 0.6867, 0.2869, 0.2264], ["H", 0.7654, 0.0587, 0.2343], ["H", 0.7812, 0.0847, 0.9154], ["H", 0.0818, 0.1405, 0.9017], ["H", 0.5392, 0.4442, 0.9171], ["H", 0.3603, 0.0765, 0.831]]}, "structure_after_r2scan": {"lattice_angstrom": [[11.0, 0.0, 0.0], [-5.5, 9.526, 0.0], [0.0, 0.0, 22.751]], "sites_fractional": [["Mo", 0.182, 0.6444, 0.0721], ["S", 0.8503, 0.3119, 0.0035], ["S", 0.8496, 0.3128, 0.1407], ["Mo", 0.3487, 0.9785, 0.0711], ["S", 0.0164, 0.6445, 0.0035], ["S", 0.0159, 0.6456, 0.1409], ["Mo", 0.182, 0.1447, 0.0713], ["S", 0.8491, 0.8133, 0.0032], ["S", 0.8493, 0.8116, 0.1408], ["Mo", 0.3486, 0.4785, 0.0718], ["S", 0.0149, 0.1458, 0.0041], ["S", 0.017, 0.1449, 0.1409], ["Mo", 0.5149, 0.8106, 0.0708], ["S", 0.1817, 0.4781, 0.0034], ["S", 0.1831, 0.4787, 0.1413], ["Mo", 0.5161, 0.3125, 0.0717], ["S", 0.1816, 0.9776, 0.0023], ["S", 0.1822, 0.9789, 0.1393], ["Mo", 0.6826, 0.6458, 0.0716], ["S", 0.3483, 0.312, 0.0032], ["S", 0.3487, 0.3115, 0.1406], ["Mo", 0.8491, 0.9786, 0.0726], ["S", 0.5152, 0.644, 0.0023], ["S", 0.5158, 0.6454, 0.1402], ["Mo", 0.6826, 0.1457, 0.072], ["S", 0.3476, 0.8105, 0.0024], ["S", 0.35, 0.8119, 0.1392], ["Mo", 0.8497, 0.4788, 0.0718], ["S", 0.5167, 0.1464, 0.0026], ["S", 0.5147, 0.1451, 0.1402], ["Mo", 0.0154, 0.8116, 0.0715], ["S", 0.6839, 0.4794, 0.0031], ["S", 0.6827, 0.4793, 0.1404], ["Mo", 0.0163, 0.3122, 0.0727], ["S", 0.6827, 0.9787, 0.0036], ["S", 0.6798, 0.9765, 0.1397], ["Ta", 0.9276, 0.98, 0.5754], ["Tm", 0.885, 0.3102, 0.3117], ["O", 0.0065, 0.0323, 0.3875], ["Tm", 0.6223, 0.3049, 0.8299], ["O", 0.1316, 0.3831, 0.7579], ["O", 0.2976, 0.7579, 0.3597], ["O", 0.8338, 0.4038, 0.8699], ["O", 0.2957, 0.9501, 0.7269], ["O", 0.7012, 0.2114, 0.5313], ["O", 0.0865, 0.5158, 0.5835], ["O", 0.7359, 0.5299, 0.8031], ["Tm", 0.4034, 0.8604, 0.6875], ["O", 0.8686, 0.1377, 0.7664], ["Tm", 0.9191, 0.2923, 0.5709], ["Tm", 0.3131, 0.5989, 0.5582], ["O", 0.8228, 0.1179, 0.3641], ["O", 0.7736, 0.3438, 0.3884], ["O", 0.2757, 0.4564, 0.6292], ["O", 0.8029, 0.523, 0.5332], ["Tm", 0.6341, 0.3447, 0.5768], ["Tm", 0.7474, 0.2097, 0.7054], ["Tm", 0.2983, 0.2946, 0.588], ["O", 0.9578, 0.2728, 0.6618], ["O", 0.2018, 0.9487, 0.3776], ["O", 0.1341, 0.1156, 0.88], ["O", 0.1851, 0.4014, 0.868], ["Ta", 0.6851, 0.7918, 0.4851], ["O", 0.4214, 0.5153, 0.7922], ["O", 0.791, 0.8758, 0.2944], ["O", 0.0997, 0.5922, 0.8362], ["O", 0.0924, 0.0336, 0.2763], ["O", 0.8963, 0.964, 0.4894], ["Tm", 0.4083, 0.1721, 0.7049], ["O", 0.7037, 0.3074, 0.2697], ["Tm", 0.3982, 0.164, 0.4483], ["Tm", 0.0538, 0.1807, 0.715], ["O", 0.9801, 0.7424, 0.7759], ["Tm", 0.7775, 0.5178, 0.7087], ["Tm", 0.6802, 0.6979, 0.345], ["O", 0.2347, 0.08, 0.63], ["O", 0.631, 0.9409, 0.721], ["O", 0.4995, 0.3839, 0.6384], ["O", 0.5234, 0.6336, 0.5143], ["O", 0.4992, 0.4934, 0.3347], ["Tm", 0.6315, 0.6485, 0.8133], ["Tm", 0.9764, 0.3314, 0.8307], ["O", 0.7913, 0.3741, 0.6371], ["O", 0.9268, 0.9379, 0.658], ["O", 0.7828, 0.5719, 0.3391], ["O", 0.9771, 0.6561, 0.6644], ["O", 0.8304, 0.1071, 0.8755], ["Tm", 0.7443, 0.1702, 0.4403], ["Tm", 0.2753, 0.342, 0.3241], ["Tm", 0.5753, 0.0028, 0.5682], ["O", 0.2857, 0.2666, 0.4072], ["Ta", 0.6881, 0.979, 0.8067], ["O", 0.9405, 0.7253, 0.891], ["Tm", 0.4134, 0.4938, 0.6991], ["O", 0.5638, 0.7393, 0.41], ["O", 0.5653, 0.3907, 0.4361], ["O", 0.7859, 0.7206, 0.4355], ["O", 0.9015, 0.4296, 0.7517], ["Tm", 0.0261, 0.8768, 0.4416], ["O", 0.0823, 0.0255, 0.7599], ["O", 0.6257, 0.1098, 0.811], ["Ta", 0.255, 0.9885, 0.5614], ["O", 0.7883, 0.8678, 0.8173], ["Tm", 0.806, 0.5233, 0.4411], ["O", 0.283, 0.6694, 0.4715], ["O", 0.6359, 0.9397, 0.4839], ["O", 0.297, 0.6516, 0.7212], ["O", 0.2949, 0.9231, 0.2491], ["Ta", 0.2414, 0.0179, 0.3029], ["O", 0.4913, 0.7915, 0.6127], ["O", 0.5246, 0.7997, 0.8273], ["Tm", 0.0967, 0.205, 0.4635], ["O", 0.7484, 0.7918, 0.5682], ["O", 0.4149, 0.1968, 0.5443], ["O", 0.0287, 0.5224, 0.3368], ["Tm", 0.4417, 0.8692, 0.4302], ["O", 0.3817, 0.206, 0.3062], ["Tm", 0.0846, 0.8746, 0.7005], ["O", 0.3918, 0.1669, 0.8099], ["Tm", 0.079, 0.4925, 0.6891], ["O", 0.3859, 0.9618, 0.5093], ["O", 0.5079, 0.411, 0.8731], ["O", 0.2787, 0.3942, 0.5099], ["O", 0.0646, 0.1743, 0.5659], ["Ta", 0.1635, 0.6037, 0.397], ["Ta", 0.9305, 0.058, 0.3164], ["Tm", 0.9934, 0.9157, 0.8368], ["O", 0.9559, 0.2801, 0.4763], ["O", 0.521, 0.0884, 0.4046], ["Tm", 0.6879, 0.8254, 0.6595], ["O", 0.7884, 0.0382, 0.594], ["O", 0.5356, 0.0884, 0.6466], ["O", 0.2927, 0.2791, 0.7236], ["Tm", 0.5965, 0.3494, 0.3404], ["O", 0.0393, 0.8679, 0.5567], ["O", 0.2383, 0.4765, 0.3863], ["O", 0.6191, 0.3028, 0.7355], ["Tm", 0.4219, 0.4934, 0.4376], ["Tm", 0.2935, 0.6026, 0.8152], ["Ta", 0.9315, 0.5965, 0.837], ["O", 0.2397, 0.8339, 0.6066], ["O", 0.0613, 0.2612, 0.3029], ["O", 0.1892, 0.0527, 0.4891], ["Tm", 0.0021, 0.6504, 0.5744], ["O", 0.0349, 0.6698, 0.4411], ["Tm", 0.288, 0.3005, 0.8257], ["O", 0.6464, 0.6481, 0.7137], ["O", 0.8409, 0.1268, 0.2488], ["H", 0.3064, 0.8421, 0.2488], ["H", 0.869, 0.5784, 0.3245], ["H", 0.6638, 0.2626, 0.2328], ["H", 0.7474, 0.0523, 0.24], ["H", 0.7863, 0.1021, 0.9129], ["H", 0.0899, 0.1496, 0.907], ["H", 0.5019, 0.4076, 0.9154], ["H", 0.3489, 0.0658, 0.8081]]}, "definitions": "The barrier for holes is the channel's valence edge less the insulator's, and that for electrons is the insulator's conduction edge less the channel's. By our own rule, the glass's valence edge passes over one filled level for every 20 anions, which in oxides usually puts it 0.2 to 0.7 eV under the highest, and with nitrogen can put it further. Its conduction edge passes over up to as many empty levels that are spread over fewer than ten atoms.", "run_times": ["r²SCAN and HSE06 on the channel in our DFT code, 2 runs (3 to 12 atoms): 8 to 30 s each on 16 vCPUs (AMD EPYC, Intel Xeon).", "melt, quench and vibrations of the glass with PET-MAD, 6 runs (97 atoms): 732 to 1,465 s each on 4 vCPUs (AMD EPYC, Intel Xeon).", "r²SCAN relaxation of the glass in our DFT code, 6 runs (97 atoms): 130 to 481 s each on 16 vCPUs (AMD EPYC, Intel Xeon).", "levels of the glass in our DFT code, once with HSE06 and twice with dielectric-dependent PBE0, 6 runs (97 atoms): 181 to 296 s each on 16 vCPUs (AMD EPYC).", "melt and quench of the film with PET-MAD, 16 runs (120 atoms): 711 to 1,988 s each on 4 vCPUs (AMD EPYC, Intel Xeon).", "relaxation of the sheet on the film with PET-MAD and D3, 16 runs (156 atoms): 234 to 1,237 s each on 4 vCPUs (AMD EPYC, Intel Xeon).", "r²SCAN+rVV10 relaxation of the stack in our DFT code, 16 runs (156 atoms): 74 to 177 s each on 16 vCPUs (AMD EPYC, Intel Xeon)."]}